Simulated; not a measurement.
{"formula": "Ca2Fe2Si2N", "space_group": "C2/m", "property": "magnetocrystalline anisotropy and orbital moments", "method": {"name": "r²SCAN with spin–orbit coupling, in the projected form, by second variation, summed by tetrahedra", "program": "dft", "known_error": "On 20 ferromagnetic metals in our tests, given their measured structures and orders, it had the measured easy direction for 16 and the anisotropy constant within a factor of two for 10, but another order can reverse its sign. r²SCAN has no unique form for spins that can tilt. On 60 random magnets with small cells, in the DFT code but with smearing, older PAW data and coarser k-meshes, the spin–orbit part in its multicollinear form, which we trust less, differed from the projected form's by a median of 21%, and had the other sign for 6. In the projected form, second variation came within 10% of self-consistent runs for 56 of the 58 of those that had both."}, "notes": ["These values belong to the calculated collinear order, which may well not be the real one, and another order would have others.", "In the calculated order, spins are opposed in half of the Fe–Fe pairs at 2.91 Å and in all at 3.61 Å. The real crystal's pattern can be another.", "The anisotropy is for 0 K, and includes the dipolar energy. We haven't tested the orbital moments against measurements.", "The remaining notes are on the crystal's structure and ground state.", "r²SCAN can give a metal moments that are too large, or that the real one lacks, and can choose the wrong order."], "caution": "The crystal's structure or ground state is in some doubt; see the notes after the results.", "values": {"anisotropy_constant_MJ_per_m3": 0.56, "anisotropy_energy_meV_per_magnetic_atom": 0.2, "easy_axis": "[1 −0.07 0.23]", "hard_axis": "[0.36 0.11 1]", "direction_is_clear_of_the_k_point_error": true, "orbital_moments_μB": {"spins along [1 −0.07 0.23]": {"Fe": 0.051}, "spins along [−0.01 1 −0.06]": {"Fe": 0.033}}}, "structure": {"cell": {"a": 10.853, "b": 3.913, "c": 6.983, "beta": 130.63}, "sites": [["Ca", "4i", 0.4363, 0, 0.7131], ["Fe", "4i", 0.1974, 0, 0.0879], ["Si", "4i", 0.1496, 0, 0.7042], ["N", "2a", 0, 0, 0]], "relaxed_in": "r²SCAN", "starting_structure": "a calculated one, made by putting other elements into a structure from the Materials Project or the Crystallography Open Database and relaxing it with the learned potential PET-OMat"}, "ground_state": {"method": "r²SCAN", "program": "dft", "energy_above_hull_meV_per_atom": 106, "magnetic_order": "antiferromagnetic"}, "notes_on_the_results": {"notes": ["Spin–orbit coupling is added to the collinear state by second variation. In r²SCAN the spin moments within atomic spheres are Fe ±2.06 μB.", "The easiest direction is [1 −0.07 0.23]. Spins along [−0.01 1 −0.06] cost 0.198 meV per magnetic atom more, and along [0.36 0.11 1], the hardest, 0.311. The barrier between the first two is K = 0.56 MJ/m³. The order has less symmetry than the crystal, and this is for the domain whose spins are reversed by the shortest step along [112] and kept by that along [1 −1 2].", "In meV per magnetic atom, the energy along [−0.01 1 −0.06] less that along [1 −0.07 0.23] is made of +0.194 from spin–orbit coupling in second variation with smearing, +0.001 from removing the smearing and +0.003 from the dipolar fields between the atoms (without a sample's shape). Half the change in each element's spin–orbit energy is Ca +0.004, Fe +0.190, Si +0.007, N −0.009. That splits what two elements cause together equally between them, and would add up to the first part if second order were exact.", "Orbital moments are means over a site's atoms, projected on orthogonalised (Löwdin) atomic orbitals, in second variation, and positive where parallel to the atom's spin.", "The dipolar part is summed over the spin density of the run without spin–orbit coupling. It leaves out each atom's field on itself, taking an atom to be all the points that lie nearest to it.", "In its projected form, r²SCAN sees the spin density only along the direction that is being tested, so a tilt of the spins away from that direction has no exchange field.", "The finest k-mesh has 1,568 points. The directions' energies are summed on it by tetrahedra, which have no smearing but converge more slowly with the k-mesh. The density, the spin and orbital moments and the elements' shares have a Gaussian smearing of 0.1 eV. The PAW data and the cutoff, of 561 eV, are the defaults of the DFT code.", "The remaining notes are on the crystal's structure and ground state.", "In its magnetic order, a distortion strains the crystal by up to 0.3% and shifts atoms by up to 0.01 Å, which is averaged out in the structure that is given."]}, "run_times": {"this_property": ["r²SCAN single point (14 atoms, 196 k-points, spin-polarised): 36 s on 8 vCPUs (Intel Xeon).", "NumPy and SciPy, dipolar sum over the spin density: 4 s on 8 vCPUs (Intel Xeon).", "r²SCAN single point with force-theorem magnetic anisotropy, continued from the converged state (14 atoms, 196 k-points, 1,568-point k-mesh for the non-self-consistent bands, spin-polarised): 9.3 min on 8 vCPUs (Intel Xeon).", "Together these used 80 vCPU-minutes."]}}